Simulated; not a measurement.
{"formula": "Rb2KHoF6", "space_group": "P2_1/c", "property": "vacancy", "of": {"defect": "Ho vacancy", "charge": 0}, "method": {"name": "r²SCAN supercell, relaxed in a fixed cell", "program": "our DFT code", "known_error": "In 25 pure metals the vacancy's energy was 0.3 eV from the measured one on average and up to 1.1 eV off, and five vacancies other than O's in compounds with a gap were 0.2 to 1.1 eV too low; no alloy or metallic compound was checked, and of magnetic compounds only two oxides, whose O vacancies were 0.3 and 0.9 eV too high."}, "notes": ["Only the neutral defect was calculated, though in a crystal with a gap a charged one may cost less.", "The remaining notes are on the crystal's structure and ground state.", "Ho is calculated as trivalent, with its 4f electrons held in the core, so their moment and levels are left out. Its PAW file is pslibrary's, regenerated with an added f projector that was set by agreement with VASP.", "The gap in r²SCAN is usually too narrow, but the 4f levels that are left out, above all Pr's and Tb's, can really lie inside a wide gap, and make the real one narrower still."], "structure": {"cell": {"a": 6.458, "b": 6.621, "c": 11.185, "beta": 124.97}, "sites": [["Rb", "4e", 0.2357, 0.0447, 0.7485], ["K", "2a", 0, 0, 0], ["Ho", "2d", 0.5, 0, 0.5], ["F", "4e", 0.1911, 0.1859, 0.4591], ["F", "4e", 0.2656, 0.7356, 0.4471], ["F", "4e", 0.3628, 0.0358, 0.2743]], "relaxed_in": "r²SCAN", "starting_structure": "a calculated one from the Open Quantum Materials Database"}, "values": {"formation_energy_with_its_atom_put_in_its_element_eV": null, "element_as": null, "change_of_net_moment_without_4f_moments_muB": null}, "ground_state": {"method": "r²SCAN", "program": "our DFT code", "energy_above_hull_meV_per_atom": 0, "magnetic_order_without_4f_moments": "none"}, "notes_on_the_results": {"notes": ["Its energy isn't settled. Of the 51 atoms over 5.0 Å away, it moves 23 by more than the 0.5 Å that is allowed. The largest such move is F's 1.24 Å, so the supercell may be too small for it, or the crystal unstable. In a supercell of 80 atoms that repeats every 12.9 Å, the calculation gave 18.97 eV for the vacancy, against hcp Ho (space group P6_3/mmc; taken without spin, though weak 5d moments would lower that metal by about 20 meV per atom in r²SCAN with 4f frozen). The cell's net moment changed by 1.00 μB. A lone vacancy's energy in this crystal may be very different, so nothing here counts as a value. A learned potential (PET-OMat) gave DFT its first guess. Seven further starting structures for DFT had a new bond between two of the vacancy's anions, or one anion moved into the empty site. Those gave no clearly lower form."]}, "run_times": {"this_property": ["The learned potential PET-OMat, relaxations of a supercell with a vacancy (79 atoms, 1 defect position): 1.8 min on 16 vCPUs (AMD EPYC).", "Our DFT code, r²SCAN relaxation in a fixed cell, 21 runs (4 k-points): from 48 s (79 atoms, spin-polarised, 5 steps) to 2.5 min (79 atoms, 28 steps) on 16 vCPUs (AMD EPYC), summing to 34 min.", "Our DFT code, r²SCAN single point, 27 runs (79 atoms, spin-polarised): from 33 s (4 k-points) to 79 s (12 k-points) on 16 vCPUs (AMD EPYC), summing to 22 min.", "Our DFT code, r²SCAN single point, 2 runs (20 atoms): 14 s (16 k-points) and 22 s (48 k-points) on 4 vCPUs (AMD EPYC).", "Together these used 15 vCPU-hours.", "Its runs, timed or not, include those on the perfect crystal, but not any shared ones behind its element's energy."]}}